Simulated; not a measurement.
{"formula": "PdZn2Al6", "space_group": "Immm", "property": "electric field gradients and quadrupole couplings", "method": {"name": "r²SCAN", "program": "our DFT code", "known_error": "In our tests on 74 crystals, 83 quadrupole couplings of various elements lay typically 10% from the measured ones, and within 25% four times in five, though small ones can be far off."}, "notes": ["The gradients are for atoms at rest. Vzz is the tensor's principal value of largest size. A coupling is the size of eQVzz/h, for the isotope's tabulated quadrupole moment Q (Stone, IAEA, INDC(NDS)-0833, 2021). A site's number counts its element's sites in the structure's order.", "The gradient at Pd is what is left of large parts that cancel. In our repeats of gradients over 0.3 × 10²¹ V/m² that passed our other checks, our DFT code's and VASP's sizes differed by over a quarter at 3 of 36 sites of Pd and 12 of 55 of Pt."], "caution": "Some of these results are doubtful; see the notes after them.", "structure": {"cell": {"a": 4.169, "b": 5.902, "c": 12.537}, "sites": [["Pd", "2a", 0, 0, 0], ["Zn", "4i", 0, 0, 0.3325], ["Al", "4h", 0, 0.2525, 0.5], ["Al", "8l", 0, 0.248, 0.1645]], "relaxed_in": "r²SCAN", "starting_structure": "a guess, made by putting other elements into another crystal's structure, and relaxing or resizing it with learned potentials"}, "values": {"sites": {"Pd": {"Vzz_1e21_V_per_m2": 0.8, "asymmetry": 0.54, "isotope": "105Pd", "quadrupole_coupling_size_MHz": 12.8, "highest_NQR_line_MHz": 3.65}, "Zn": {"Vzz_1e21_V_per_m2": null}, "Al1": {"Vzz_1e21_V_per_m2": 1.14, "asymmetry": 0.87, "Vzz_axis": "along c", "isotope": "27Al", "quadrupole_coupling_size_MHz": 4.05, "highest_NQR_line_MHz": 1.09}, "Al2": {"Vzz_1e21_V_per_m2": -1.17, "asymmetry": 0.02, "Vzz_axis": "towards a neighbouring Pd", "isotope": "27Al", "quadrupole_coupling_size_MHz": 4.13, "highest_NQR_line_MHz": 1.24}}}, "ground_state": {"method": "r²SCAN", "program": "our DFT code", "energy_above_hull_meV_per_atom": 0, "magnetic_order": "none"}, "notes_on_the_results": {"notes": ["In 10²¹ V/m², Vzz comes out as +0.1 (asymmetry 0.24) at Zn. That isn't given as a value, since it changes much with the k-points.", "By Löwdin's projections, Al1's p orbital along the axis of Vzz holds 0.75 electrons, and the two across it 0.76 each on average; Al2's p orbital along the axis of Vzz holds 0.79 electrons, and the two across it 0.79 each on average. These counts move charge from anions to cations, so they compare only between sites with like neighbours, and to about 0.03 electron. In our tests an imbalance of under 0.2 electron followed the gradient poorly.", "At Pd, a coarser mesh of k-points may change the gradient by up to a quarter, or by 0.04 × 10²¹ V/m² where it is small.", "Where the asymmetry is near 1, Vzz's sign and axis say little."]}, "run_times": {"this_property": ["Our DFT code, r²SCAN single point with electric field gradients, 2 runs (9 atoms): 8 s (1,125 k-points) and 18 s (2,560 k-points) on 16 vCPUs (AMD EPYC).", "Our DFT code, r²SCAN single point (9 atoms, 560 k-points): 21 s on 4 vCPUs (AMD EPYC).", "Together these used 8.3 vCPU-minutes."]}}